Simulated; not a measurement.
{"formula": "CsFe2F6", "space_group": "Pnma", "property": "altermagnetism and spin splitting", "method": {"name": "r²SCAN+U (U = 2.5 eV on Fe)", "program": "dft", "known_error": "Its classing of a given order agreed with a second analysis for all 137 antiferromagnets in our tests, and r²SCAN overstated the largest splitting by 40% in the one metal that we set against photoemission (Yang et al., arXiv:2405.12575)."}, "notes": ["These values belong to the calculated collinear order, which may well not be the real one, and another order would have others.", "The splittings leave out spin–orbit coupling, and are between each band and the same band of the other spin at its k-point. A mean splitting is over a mesh of 251 k-points that is skewed to keep off the planes where symmetry allows no splitting. Bands are paired in order of energy, which understates a splitting where they cross.", "The remaining notes are on the crystal's structure and ground state.", "In our tests on five chlorides and bromides, the gap in r²SCAN with a U was up to 1.5 eV too narrow. We have tested no fluoride, whose gap may be several eV too narrow.", "r²SCAN+U can choose the wrong magnetic order, or give one to a crystal that really has none."], "values": {"is_altermagnet": true, "largest_spin_moment_within_a_sphere_μB": 4.06, "wave_type": "d", "mean_splitting_in_the_top_1_eV_of_filled_states_eV": 0.0, "mean_splitting_in_the_bottom_1_eV_of_empty_states_eV": 0.001, "largest_splitting_in_those_filled_states_eV": 0.002, "is_clearly_below_other_sorts_of_order": false, "best_other_order_less_best_altermagnet_meV_per_magnetic_atom": 0.1}, "structure": {"cell": {"a": 7.196, "b": 7.512, "c": 10.401}, "sites": [["Cs", "4c", 0.0132, 0.25, 0.373], ["Fe", "4a", 0, 0, 0], ["Fe", "4c", 0.2161, 0.25, 0.7355], ["F", "4c", 0.0497, 0.25, 0.0438], ["F", "4c", 0.4538, 0.25, 0.8303], ["F", "8d", 0.142, 0.0213, 0.8442], ["F", "8d", 0.2244, 0.5611, 0.0911]], "relaxed_in": "r²SCAN+U (U = 2.5 eV on Fe)", "starting_structure": "a measured one from the Crystallography Open Database"}, "ground_state": {"method": "r²SCAN+U", "program": "dft", "energy_above_hull_meV_per_atom": 0, "magnetic_order": "antiferromagnetic"}, "notes_on_the_results": {"notes": ["In the calculated order, spins are opposed in all of the Fe2–Fe2 pairs at 3.61 Å and in half of the Fe1–Fe2 pairs at 3.68 Å. An element's sites are numbered as they come in the structure. The real crystal's pattern can be another.", "It is an altermagnet, of d-wave type. No translation or inversion takes one spin's atoms to the other's, but a twofold screw rotation does. So the two spins' bands are split, with a sign that changes across two surfaces through Γ. Of the orders that were searched, the best that isn't an altermagnet lies 2.9 meV per Fe higher. That compares the best order of each sort on the structure and k-points of the search's rougher runs, and so leaves out what each gains by relaxing. An order that alternates from cell to cell is no altermagnet. For each of the 7 distinct ways to double the cell, the one that is most like this order was also run, with no atom moved from this order's own relaxed structure. The lowest of those, which alternates across the (001) planes, lies within 1 meV per Fe of it, which is too close to rank. The energy that is given for the best other order counts the lowest of the doubled cells too."]}, "run_times": {"this_property": ["r²SCAN+U single point with band energies (36 atoms, 72 k-points, bands at 125 k-points, spin-polarised): 2.2 min on 16 vCPUs (AMD EPYC).", "r²SCAN+U single point, 8 runs (spin-polarised): from 41 s (36 atoms, 32 k-points) to 2.0 min (72 atoms, 16 k-points) on 16 vCPUs (AMD EPYC), summing to 9.1 min.", "Together these used 3.0 vCPU-hours."]}}